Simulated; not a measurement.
{"formula": "Sr2MgZn3Si4", "space_group": "P-4m2", "property": "plasma frequency and Fermi velocity", "method": {"name": "r²SCAN", "program": "The DFT code and BoltzTraP2 26.3.1", "known_error": "In our tests on 28 metals, its plasma frequencies missed the measured ones by 13% in the median and were mostly too high, most of all in the magnets Fe and FeSn, at 1.7 and 2.6 times the measured."}, "notes": ["BoltzTraP2 interpolated the bands from 12386 irreducible k-points. The sums over the Fermi surface are at 300 K, without spin–orbit coupling. The plasma frequency is Drude's, unscreened. All electrons are taken to have one mean free path λ, which isn't calculated. Correlations that make electrons heavier are left out."], "values": {"plasma_frequency_eV": 4.64, "rms_fermi_velocity_1e5_m_per_s": 9.34, "resistivity_times_mean_free_path_1e-16_ohm_m2": 23.3, "lowest_plasma_frequency_eV": 1.48, "highest_plasma_frequency_eV": 5.59, "resistivity_times_mean_free_path_along_best_axis_1e-16_ohm_m2": 16.4, "resistivity_times_mean_free_path_along_worst_axis_1e-16_ohm_m2": 143}, "structure": {"cell": {"a": 4.306, "c": 10.721}, "sites": [["Sr", "2g", 0, 0.5, 0.257], ["Mg", "1a", 0, 0, 0], ["Zn", "1b", 0.5, 0.5, 0], ["Zn", "2g", 0, 0.5, 0.6293], ["Si", "1c", 0.5, 0.5, 0.5], ["Si", "1d", 0, 0, 0.5], ["Si", "2g", 0, 0.5, 0.8583]], "relaxed_in": "r²SCAN", "starting_structure": "a calculated one from the Alexandria database"}, "ground_state": {"method": "r²SCAN", "program": "dft", "energy_above_hull_meV_per_atom": 49, "magnetic_order": "none"}, "notes_on_the_results": {"notes": ["The plasma frequency is 5.59 eV in the ab plane and 1.48 along c, with a root mean square of 4.64. On their own k-mesh, these sums have 0.19 states per eV and atom at the Fermi level.", "The resistivity times λ is 16.4 × 10⁻¹⁶ Ω m² in the ab plane and 143 along c, with a harmonic mean of 23.3."]}, "run_times": {"this_property": ["r²SCAN single point with band energies (10 atoms, 256 k-points, bands at 50 k-points): 23 s on 4 vCPUs (AMD EPYC).", "r²SCAN single point with band energies, 17 runs (10 atoms, 256 k-points): from 12 s (bands at 112 k-points) to 67 s (bands at 2,477 k-points) on 16 vCPUs (AMD EPYC), summing to 10 min.", "BoltzTraP2, band interpolation and Boltzmann transport, 5 runs (10 atoms, 5 bands): from 5 s (50 irreducible k-points) to 21 s (1,650 irreducible k-points) on 4 vCPUs (AMD EPYC), summing to 48 s.", "BoltzTraP2, band interpolation and Boltzmann transport, 2 runs (10 atoms, 5 bands): 82 s (4,464 irreducible k-points) and 13 min (12,386 irreducible k-points) on 32 vCPUs (Intel Xeon).", "Together these used 10 vCPU-hours."]}}